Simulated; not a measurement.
{"property": "core-level binding energies and their shifts (XPS)", "surface": "4H-SiC(0001), with one OH on each top Si atom", "species": "AlMe2Cl (chlorodimethylaluminium), adsorbed whole. Its Al is bonded to 1 O of the surface. It accepts 1 hydrogen bond.", "structure_from": "r²SCAN+rVV10 in our DFT code relaxed it, after a search with a learned potential. It's the lowest structure found in which the adsorbate stays whole, and its reactions, which may lead lower, weren't searched for. In that functional it lies at -1.03 eV from the clean slab and the free adsorbate.", "series": ["Core levels after adsorption of the methylaluminium chlorides on 4H-SiC(0001), with one OH on each top Si atom, changing the number of Cl", "Core levels after adsorption of compounds of Al on 4H-SiC(0001), with one OH on each top Si atom, changing the ligands", "Core levels after adsorption of AlMe2Cl on hydroxylated (0001) faces of semiconductors, changing the compound"], "slab": "The slab was cut from the bulk crystal, with 4 bilayers and an H-capped back. The lowest bilayer and its H are held. The best arrangements from annealing with the learned potential PET-MAD-S were at most 0.01 eV lower in DFT. Here its cell has 50 C, 48 Si, 30 H, 12 O, Al and Cl in all, on 0.98 nm², which makes 1.02 of the added species per nm². The full, ordered layer is an idealised ending. It ends on a hexagonally stacked bilayer, which is one of this polytype's two sorts of terrace.", "definition": "A binding energy is the energy that takes one electron out of that atom's core shell, with the other electrons relaxed and the nuclei held, as in the main line of an X-ray photoelectron spectrum (XPS). It counts from the clean face's vacuum level, with the substrate's own lines held where they are on the clean face, as spectra are aligned in practice. A measured spectrum counts from the sample's Fermi level, and so lies several eV lower, so it's the distances between the lines here, the substrate's included, that compare with one. A shift is this line less the other, so that a positive one is a higher binding energy. Its initial-state part is the change in the depth of the shell's Kohn–Sham level without a hole, and its final-state part is the rest, which is negative where the hole is better screened. Satellites, multiplets and vibrations are left out.", "method": "Plane-wave PAW DFT in VASP 6.6.1, in r²SCAN, HSE06 and PBEsol, all on that one structure, with a cutoff of 450 eV, real-space projectors, Gaussian smearing of 0.05 eV, the Γ point, and the Coulomb kernel cut off across the vacuum. The PAW files are C, Si_GW, H, O, Al_GW and Cl_GW. Each energy is the difference of two self-consistent total energies, with and without the hole (ΔSCF). The hole is spherical and has no spin, and the rest of the core is frozen. The runs have no spin. The electron leaves the slab. Our own classical correction turns the thin slab, with a hole in every cell, into a thick solid with one hole. It treats the hole as a charge in a layered dielectric (after Komsa and Pasquarello, Phys. Rev. Lett. 110, 095505, 2013), whose permittivity is the slab's own answer to a field in r²SCAN. With a hole the bands' fillings are held, with few or no empty bands, so VASP's warnings of too few bands and of their order are expected. The energy is minimised until a step gains under 3 meV, or for at most 16 steps (twice, if those still gain over 30), in PBEsol from the ground state's orbitals, and then in each other functional from the last one's. That aims at the state which grows out of the ground state, though where the hole pulls an empty level down, electrons can drift into it. Charges are Bader's, from critic2, and count the hole's own. They're only a rough guide to a shift, since a hole makes its atom's basin swell, and the border between two atoms of one element moves easily. So a species' gain of Bader electrons overstates what the hole draws from the slab, most of all where its atom is bonded to the surface. A bond here is a distance within about 0.4 Å of the sum of two covalent radii.", "scale": "The calculation gives only differences, so each functional is made to match one measured line of each element, which no shift depends on: Al 2p3/2 at 72.7 eV from the Fermi level in aluminium (as given by Preobrajenski et al., 2021), with HSE06 made to match r²SCAN on AlCl3 gas instead; Cl 2p3/2 at 207.39 eV in HCl gas (as given by Beach, 1985); C 1s at 290.84 eV in CH4 gas (as given by Wang and Chong, 2025); O 1s at 539.9 eV in H2O gas (as given by Ozaki et al., 2016); Si 2p3/2 at 107.1 eV in SiH4 gas (our estimate from the 107.3 eV that Ozaki et al., 2016 give for Si 2p, which we take for the doublet's centre). ", "known_errors": "Our lab check was on bare and ended faces of Si, Ge, diamond and SiC, small organic molecules on Si and Ge, and bare III–V faces. r²SCAN missed 31 measured shifts between two lines of one element in one sample by 0.12 eV on average, or 25% of their mean size (HSE06 by 0.12 eV and PBEsol by 0.14 eV), and by 0.6 at most, and had the right sign in 24 of the 25 of 0.2 eV or more. It missed 6 distances between lines of unlike elements by 0.17 eV on average, or 0.06% (HSE06 by 0.16 eV and PBEsol by 0.24 eV), and by 0.3 at most. In a change of those from one species or surface to another it missed by 0.23 eV, or 25% of the changes' mean size. That met our own marks. It had no case like this one, with such a species on this sort of substrate, so these values' errors may be larger. The scale of Al is set in a metallic crystal, and carries over to other materials less well. On such scales r²SCAN's binding energies of gases were off from measurements by -0.1 to +0.1 eV for Sn, -1.2 to -0.3 eV for Ti, -1.1 to -0.3 eV for Cr, +0.3 to +0.4 eV for Fe and +0.2 to +0.9 eV for Co (at most 0.3%), and no other element was tested. A distance between such a line and another element's has that error too, and shifts between like compounds should be surer. On the molecules by which we chose the PAW files, r²SCAN's shifts differed on average from those of all-electron PySCF, whose whole core relaxes, by 0.15 eV for Al (6%; 6 molecules; 0.09 eV in the final-state part alone), 0.09 eV for Cl (3%; 7 molecules; 0.03 eV in the final-state part alone), 0.05 eV for C (1%; 10 molecules; 0.03 eV in the final-state part alone), 0.03 eV for O (2%; 8 molecules; 0.05 eV in the final-state part alone) and 0.18 eV for Si (7%; 6 molecules; 0.11 eV in the final-state part alone). In tests on a few insulators and semiconductors, a line moved by 0.03 eV on average and 0.16 at most with the holes twice as far apart, at the same coverage (21 holes, in PBEsol); by 0.03 eV on average and 0.10 at most with a thicker slab (9 holes, in PBEsol); by 0.01 eV on average and 0.08 at most with a finer k-mesh (15 holes, in PBEsol); by 0.03 eV on average and 0.13 at most with a cutoff of 600 eV and exact projectors (9 holes, in r²SCAN). Between our thin slabs of one compound, the distance of the substrate's own lines from each other varies by up to about 0.4 eV (0.7 in SrTiO₃). No shift of a surface species from a free molecule was checked against measurements, and such a one also has the error of the face's vacuum level. The lines are for this coverage, and include the field of the species in the other cells. In three PBEsol tests outside metals, a quarter of the coverage moved a line by 0.14 to 0.37 eV, or 14 to 27% of the species' change to the vacuum level. A line also depends on its structure: bonds 0.02 Å shorter moved one molecule's Hf 4f by 0.22 eV.", "substrate": {"about": "Its own lines are of a hole on one atom near the clean slab's middle, which is only 6 Å under its outermost atoms, moved by their initial-state shifts to the mean of that element's atoms there.", "binding_energy_eV": {"Si 2p3/2": {"r²SCAN": 105.33, "HSE06": 105.47, "PBEsol": 105.29}, "C 1s": {"r²SCAN": 287.65, "HSE06": 287.85, "PBEsol": 287.87}}, "electronic_permittivity_in_the_slab's_middle_in_r²SCAN": 6.6, "change_of_the_vacuum_level_from_the_clean_face's_in_r²SCAN_eV": 0.91}, "lines": [{"line": "Al 2p3/2", "atom": "Al1", "which_is": "Al in AlMe2Cl, bonded to 2 C and Cl, and to O of the surface", "atoms_like_it_with_itself": 1, "bond_lengths_ang": {"C": [1.95, 1.96], "Cl": [2.2], "surface O": [2.0]}, "height_over_the_clean_face's_outermost_heavy_atom_ang": 2.0, "binding_energy_eV": {"r²SCAN": 78.11, "HSE06": 78.07, "PBEsol": 77.99}, "shifts": [{"from": "free AlMe2Cl's Al bonded to 2 C and Cl", "eV": {"r²SCAN": -2.34, "HSE06": -2.36, "PBEsol": -2.38}, "initial-state_part_in_r²SCAN_eV": -1.08, "final-state_part_in_r²SCAN_eV": -1.26}], "in_r²SCAN": {"bader_charge_without_and_with_the_hole_e": [2.33, 2.44], "species'_gain_of_bader_electrons_with_the_hole": 0.15, "correction_for_the_hole's_images_already_included_eV": 3.91}}, {"line": "Cl 2p3/2", "atom": "Cl2", "which_is": "Cl in AlMe2Cl, bonded to Al", "atoms_like_it_with_itself": 1, "bond_lengths_ang": {"Al": [2.2]}, "hydrogen_bonds": ["accepted from O, 2.05 Å from the H"], "height_over_the_clean_face's_outermost_heavy_atom_ang": 2.5, "binding_energy_eV": {"r²SCAN": 203.23, "HSE06": 203.2, "PBEsol": 203.27}, "shifts": [{"from": "free AlMe2Cl's Cl bonded to Al", "eV": {"r²SCAN": -2.12, "HSE06": -2.13, "PBEsol": -2.1}, "initial-state_part_in_r²SCAN_eV": -0.89, "final-state_part_in_r²SCAN_eV": -1.23}], "in_r²SCAN": {"bader_charge_without_and_with_the_hole_e": [-0.81, 0.01], "species'_gain_of_bader_electrons_with_the_hole": 0.1, "correction_for_the_hole's_images_already_included_eV": 3.93}}, {"line": "C 1s", "atom": "C3", "which_is": "C in AlMe2Cl, bonded to 3 H and Al", "atoms_like_it_with_itself": 2, "bond_lengths_ang": {"H": [1.09, 1.09, 1.1], "Al": [1.95]}, "height_over_the_clean_face's_outermost_heavy_atom_ang": 2.7, "binding_energy_eV": {"r²SCAN": 287.56, "HSE06": 287.6, "PBEsol": 287.67}, "shifts": [{"from": "the substrate's own line", "eV": {"r²SCAN": -0.09, "HSE06": -0.25, "PBEsol": -0.2}, "initial-state_part_in_r²SCAN_eV": -1.86, "final-state_part_in_r²SCAN_eV": 1.77}, {"from": "free AlMe2Cl's C bonded to 3 H and Al", "eV": {"r²SCAN": -2.34, "HSE06": -2.34, "PBEsol": -2.32}, "initial-state_part_in_r²SCAN_eV": -1.25, "final-state_part_in_r²SCAN_eV": -1.09}], "in_r²SCAN": {"bader_charge_without_and_with_the_hole_e": [-0.72, -1.37], "species'_gain_of_bader_electrons_with_the_hole": 0.08, "range_of_the_like_atoms'_initial-state_shifts_from_this_one_eV": [0.0, 0.2], "correction_for_the_hole's_images_already_included_eV": 4.0}}, {"line": "O 1s", "atom": "O4", "which_is": "surface O bonded to H and Si, and to Al of the species", "atoms_like_it_with_itself": 1, "bond_lengths_ang": {"H": [1.01], "Si": [1.72], "species Al": [2.0]}, "hydrogen_bonds": ["donated to O, 1.70 Å from the H"], "height_over_the_clean_face's_outermost_heavy_atom_ang": 0.1, "binding_energy_eV": {"r²SCAN": 537.51, "HSE06": 537.48, "PBEsol": 537.39}, "in_r²SCAN": {"bader_charge_without_and_with_the_hole_e": [-1.57, -0.96], "correction_for_the_hole's_images_already_included_eV": 3.48}}], "agreement_of_the_functionals": {"shifts_whose_sign_they_agree_on": 3, "shifts_whose_sign_they_disagree_on": 0, "other_shifts_within_0.1_eV_of_zero_in_one_or_more": 1, "their_mean_span": "0.06 eV, or 4% of the shifts' mean size"}, "clean_face's_top_atoms'_binding_energies_in_r²SCAN_eV": ["O bonded to H and Si, 0.0 Å deep: 536.83", "C bonded to 4 Si, 2.3 Å deep: 287.61"], "structure": {"about": "In Å, with z along the outward normal. The atoms with lines are numbered, and the rest of the species and the slab's nearest atoms follow.", "cell_ang": [[10.652, 0.0, 0.0], [-5.326, 9.225, 0.0], [0.0, 0.0, 25.0]], "atoms": ["Al1 0.00 0.00 0.00", "Cl2 1.17 -1.79 0.50", "C3 -1.81 -0.23 0.70", "O4 -0.36 -0.19 -1.95", "C 1.06 1.54 0.58", "H 2.14 1.39 0.49", "H 0.86 1.59 1.66", "H 0.81 2.53 0.18", "H -2.54 0.48 0.30", "H -1.78 -0.08 1.78", "H -2.20 -1.24 0.54", "H -1.25 -0.64 -1.82", "Si -0.21 -0.07 -3.66", "H 2.07 -1.69 -1.34", "H 1.90 1.93 -1.52", "O -0.11 2.95 -2.05", "H -3.48 -1.10 -1.60", "H -0.95 2.75 -1.61", "O 2.64 1.59 -2.04", "O -2.79 1.58 -2.05", "H -3.60 1.93 -1.64", "O -2.72 -1.47 -2.06", "C -1.09 -1.60 -4.29", "C -1.09 1.47 -4.28", "C 1.56 -0.04 -4.24", "O 2.74 -1.57 -2.05", "O -0.07 -3.22 -2.06", "H -3.56 -4.24 -1.61", "H 1.77 -4.32 -1.59", "H 4.45 2.57 -1.62", "Si -2.87 -1.57 -3.71", "H -0.86 -3.54 -1.58", "Si -0.20 -3.15 -3.69", "Si -2.87 1.51 -3.69", "O -2.75 -4.57 -2.04"]}, "run_times": ["the ground state of a slab in VASP, in PBEsol and then r²SCAN and then HSE06, with its answer to a field (142 atoms): 1,053 s on 16 vCPUs (Intel Xeon).", "a core hole of a slab in VASP, in PBEsol and then r²SCAN and then HSE06, 4 runs (142 atoms): 465 to 691 s each on 16 vCPUs (AMD EPYC)."]}